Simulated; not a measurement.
{"formula": "Ba3CuU2S9", "space_group": "Cm", "property": "effective masses", "method": {"name": "r²SCAN+rVV10 without spin–orbit coupling or phonons, as the bare bands' conductivity masses, averaged over each edge's carriers at 300 K", "program": "The DFT code and BoltzTraP2 26.3.1"}, "notes": ["A carrier's mass is the harmonic mean over directions.", "The distance to the next band is the least at one k-point, among the states within 0.1 eV of the edge.", "A density-of-states mass is that of one band with both spins which would hold as many carriers.", "The moments are held in their order, which a real crystal may have lost at 300 K. Another order, even of nearly the same energy, can halve or double a heavy mass.", "Values are capped at 50 mₑ. A heavier mass is only rough, and the interpolation's noise can make it far too light.", "In reality an actinide's 5f bands are much changed by spin–orbit coupling and by correlation, which are left out, so the figures for any edge that is made of them are only a rough guide.", "Coordinates of k are in the reciprocal axes of the conventional cell.", "The remaining notes are on the crystal's structure and ground state.", "A partly filled 5f shell has several states in r²SCAN, and a calculation can end in one that is up to 0.1 eV per atom above the lowest, with another gap and another ranking of the magnetic orders. An order of the 5f electrons can distort a crystal far more here than it really does: in our tests it strained a cubic one by 3.5%.", "The ground state's moments on uranium are the spins alone, without the orbital moments that spin–orbit coupling brings. The real moments on uranium, and their order, may be quite different, or they may vanish.", "r²SCAN puts the filled 5f levels of uranium too high and the empty ones too low, so the real gap may be much wider than r²SCAN's.", "r²SCAN+rVV10 can choose the wrong magnetic order, or give one to a crystal that really has none."], "caution": "Some of these results are doubtful; see the notes after them.", "values": {"electron_mass_mₑ": 4.4, "electron_masses_by_direction_mₑ": {"at 4° from [101]": 1.9, "along b": 11, "at 15° from [10−1]": 13}, "electron_density_of_states_mass_mₑ": 5.8, "effective_density_of_conduction_states_at_300_K_per_cm3": 3.5e+20, "conduction_bottom_at": "zone-boundary point k = (1, 0, 0)", "distance_to_the_next_conduction_band_of_its_spin_eV": 0.74, "distance_to_the_conduction_bottom_of_the_other_spin_eV": 0.77, "hole_mass_mₑ": "over 50", "hole_masses_by_direction_mₑ": {"at 9° from [101]": "over 50", "at 9° from [10−1]": "over 50", "along b": "over 50"}, "hole_density_of_states_mass_mₑ": 12, "effective_density_of_valence_states_at_300_K_per_cm3": 1e+21, "valence_top_at": "zone-boundary point k = (0, 0, 0.5)", "distance_to_the_next_valence_band_of_its_spin_eV": 0.06, "distance_to_the_valence_top_of_the_other_spin_eV": 0.03}, "structure": {"cell": {"a": 12.208, "b": 7.106, "c": 8.767, "beta": 92.21}, "sites": [["Ba", "2a", 0, 0, 0], ["Ba", "2a", 0.3155, 0, 0.3358], ["Ba", "2a", 0.657, 0, 0.6665], ["Cu", "2a", 0.6594, 0, 0.1655], ["U", "2a", 0.3325, 0, 0.8551], ["U", "2a", 0.9829, 0, 0.4803], ["S", "2a", 0.1558, 0, 0.6709], ["S", "2a", 0.5235, 0, 0.9809], ["S", "2a", 0.7923, 0, 0.354], ["S", "4b", 0.0568, 0.2545, 0.3142], ["S", "4b", 0.259, 0.2543, 0.0227], ["S", "4b", 0.4063, 0.2499, 0.6669]], "relaxed_in": "r²SCAN+rVV10", "starting_structure": "a calculated one from the Alexandria database"}, "ground_state": {"method": "r²SCAN+rVV10", "program": "dft", "energy_above_hull_meV_per_atom": 47, "magnetic_order": "ferrimagnetic", "kind_of_order_is_decided_in_this_method": false}, "notes_on_the_results": {"notes": ["Holes, whose edge lies at the zone-boundary point k = (0, 0, 0.5): 56 mₑ at 9° from [101], 120 at 9° from [10−1] and 130 along b, with a harmonic mean of 90. Their density-of-states mass, that of one band with both spins which would hold as many carriers as all their valleys do, is 11.8 mₑ. At the edge's own wavevector, the next band of its spin lies 0.11 eV lower. Among the states within 0.1 eV of the edge, that vertical distance falls to about 0.06 eV. The other spin's edge lies about 0.03 eV lower.", "HSE06 puts the conduction bottom at zone-boundary point k = (0.5, 0.5, −0.5), so the electrons' masses may differ from these.", "The gap of these bands, 0.30 eV, is well under HSE06's, 1.19, so their edges may be other states than the real ones, or have other shapes.", "The remaining notes are on the crystal's structure and ground state.", "The crystal's relaxation began in space group P-3m1 with 15 atoms in the primitive cell, and didn't keep that symmetry.", "The magnetic order is undecided, since most of the net moment is that of Cu spins, alone or in chains or layers, on which the other spins' couplings largely cancel, and no order was obtained that differs only in that these alternate.", "Against the structure on which the magnetic orders were first compared, the lowest one's relaxation strains the crystal by up to 2.1% and shifts atoms by up to 0.39 Å."], "on_the_method": {"known_error": "We have no test on magnets or on bands as narrow as its electrons' and holes', whose masses depend strongly on the functional, and whose real carriers often hop as small polarons."}}, "run_times": {"this_property": ["r²SCAN+rVV10 single point with band energies, 6 runs (15 atoms, 108 k-points, spin-polarised): from 44 s (bands at 1 k-point) to 2.1 min (bands at 320 k-points) on 16 vCPUs, summing to 8.7 min.", "BoltzTraP2, band interpolation and Boltzmann transport (15 atoms, 11 bands, 564 irreducible k-points): 6 s on 4 vCPUs (Intel Xeon).", "Together these used 2.3 vCPU-hours."]}}